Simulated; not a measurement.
{"capacitor": "A film of wurtzite Ga₀.₆₇Sc₀.₃₃N (0001), 8 cation planes thick, at the polar bulk's lattice, between C-ended TaC(111) electrodes", "model": "It's a periodic stack at 0 K, which starts as one domain with abrupt, coherent interfaces, though the search may move their outermost anions. One slab of the electrode joins the film's top to the next image's bottom, which shorts the capacitor. The cell's area is 28.4 Å², each plane has 3 of the film's cations, and the electrodes are strained onto it. The alloy is one ordered arrangement, with the same composition in every layer, and its rarer cations in zigzag chains of neighbours across the film, so its gap can differ from a random alloy's. Unless a change is named, the film starts stoichiometric, in whole bilayers. Polarisation is counted from the flat, layered form's, so it points to the metal-polar face.", "method": "Plane-wave PAW DFT in VASP 6.6.1 at 520 eV, with 5 irreducible k-points, Gaussian smearing of 0.15 eV and no spin. For each face the learned potential PET-MAD proposed structures, from a basin-hopping search of the registry and the outermost atoms' places, at one orientation of the electrode. Where it found several low ones, they were ranked by three DFT steps each, in a film of 6 cation planes whose middle was held as in the bulk. The whole stack's atoms and its third cell vector were then relaxed in r²SCAN+rVV10, with PET-MAD proposing the steps. Every other method is a single point on that structure. A barrier is the distance from the Fermi level to the film's band edge, extrapolated to its outermost cations along the straight line of the electrostatic potential at its middle's atoms, whose slope is the field. In a polar (001) fluorite that line is fitted with a tail from each face, which falls to 31% a plane, so its field is the one that the middle would have without the faces' distortions. r²SCAN+rVV10's edges are those of a crystal that repeats the film's middle, on a Γ-centred mesh and without spin–orbit coupling. Each other method's edges are those, moved by its difference from r²SCAN+rVV10 in the bulk. r²SCAN+rVV10, PBEsol, LDA and RPBE, whose gaps are too small, are each self-consistent in the whole stack. The values with HSE06's edges keep r²SCAN+rVV10's potential and Fermi level in the stack. The polarisation is the Berry phase of the crystal that repeats the middle, and the displacement field adds the electrons' response to the film's field, by PBEsol's optical permittivity. A layer's offset is null where it lacks a fifth or more of the bulk's anions. A contact is a pair within 1.2 times the sum of its covalent radii, and isn't a bond where anions lie between two metals.", "known_errors": "These ideal interfaces miss our marks against measured ones, which are rough, oxidised and full of defects. Our 52 barriers with HSE06's edges are a mean of 0.6 eV (28%) off, counting three that we couldn't calculate as wholly wrong, and their changes between electrodes 0.47 eV (94%), with 71% of signs right. In GaN the Fermi level always came out too near the valence band, by up to 1.2 eV. In our own tests, HSE06 in the whole stack differed from its edges alone by a mean of 0.15 eV, and by up to 0.7 (25%). An electrode twice as thick moved two stacks' barriers by up to 0.07 eV (3%), and Quantum ESPRESSO matched VASP's PBEsol barriers to a mean of 0.01 eV (under 1%). The barriers' changes on switching also miss our mark. Eight are a mean of 0.7 eV (130%) from measured ones, which is worse than guessing no change. SrRuO₃'s screening length on BaTiO₃ is 2.1 and 3.4 times two measured ones. An electrode twice as thick moved two stacks' changes by 0.05 eV (14 and 10%). Faces of nearly the same energy can have very different barriers, and the search can miss a lower one. Between HfO₂, Hf₀.₅Zr₀.₅O₂ and ZrO₂ on one electrode, beyond the usual shift between those films, 30% of the barriers differed by over 0.25 eV (14% of their mean), and the worst by 2.5 eV, which can reverse the change on switching. So such a difference may come from the face that was found, and not from the film or electrode.", "numerical_checks": "The relaxation took 4 DFT points, and left a largest force of 0.029 eV/Å. A single point with spin ended with no moment over 0.05 µB. A finer k-mesh moves PBEsol's barriers by up to 0.009 eV (0.3% of its gap), and the voltage across the film from 0.291 to 0.299 V (by 3%).", "the_film's_bulk": {"lattice": "stress-free", "atoms_in_its_cell": 12, "that_cell's_r²SCAN+rVV10_edges_A": [5.725, 5.725, 5.174], "angles_deg": [90.0, 90.0, 120.0], "gaps_eV": {"r²SCAN+rVV10": 3.49, "PBEsol": 3.05, "LDA": 3.09, "RPBE": 3.19, "HSE06": 4.32}, "the_polar_phase's_r²SCAN+rVV10_polarisation_across_the_film_uC_per_cm2": 114.9, "its_PBEsol_optical_permittivity": 6.32}, "the_electrodes": {"crystal": "rock-salt TaC", "face": "C-ended TaC(111)", "r²SCAN+rVV10_bulk_a_b_c_A": [4.454, 4.454, 4.454], "principal_strains_to_fit_the_film_percent": [5.0, 4.9], "atomic_planes": 7, "atoms_in_its_first_plane": {"C": 3}}, "on_switching": {"about": "The downward state is the upward one inverted. Each polarity has its own lowest interfaces, so these include any change in their bonding or registry, which a real electrode may not follow. The effective screening length is ε₀ times the barrier's change over the displacement field's, and is negative where that bonding outweighs the imperfect screening.", "either_electrode": {"electron_barrier_with_the_polarisation_pointing_away_less_towards_it_eV": {"r²SCAN+rVV10": -0.33, "PBEsol": -0.29, "LDA": -0.27, "RPBE": -0.3, "the_methods_agree_in_sign": "yes", "PBEsol_on_a_finer_k-mesh": -0.3}, "r²SCAN+rVV10_effective_screening_length_A": -0.012}}, "polarised_upwards": {"outcome": "It stays polar, with 101% of the bulk's polarisation across its middle.", "between_the_outermost_cation_planes_A": 18.19, "barriers_at_the_bottom_and_top_eV": {"HSE06's edges on r²SCAN+rVV10's line-up": {"for_electrons": [2.22, 2.55], "for_holes": [2.12, 1.79]}, "r²SCAN+rVV10": {"for_electrons": [1.89, 2.22], "for_holes": [1.62, 1.28]}, "PBEsol": {"for_electrons": [1.59, 1.88], "for_holes": [1.48, 1.18]}, "LDA": {"for_electrons": [1.65, 1.91], "for_holes": [1.46, 1.2]}, "RPBE": {"for_electrons": [1.7, 2.0], "for_holes": [1.5, 1.2]}, "PBEsol_on_a_finer_k-mesh": {"for_electrons": [1.58, 1.88], "for_holes": [1.48, 1.19]}}, "upward_field_in_the_film_MV_per_cm": {"r²SCAN+rVV10": 1.8, "PBEsol": 1.6, "LDA": 1.5, "RPBE": 1.6}, "r²SCAN+rVV10_in_the_middle": {"upward_polarisation_of_its_structure_at_no_field_uC_per_cm2": 116.3, "upward_displacement_field_uC_per_cm2": 117.3, "strain_across_the_film_percent": 0.1}, "r²SCAN+rVV10_cation_planes_from_the_bottom": {"height_A": [0.0, 2.65, 5.24, 7.82, 10.42, 13.01, 15.59, 18.19], "cations'_offset_above_their_layer's_anions_A": [0.47, 0.59, 0.59, 0.59, 0.59, 0.59, 0.58, 0.61], "that_offset_in_the_bulk_A": [0.58, 0.58, 0.58, 0.58, 0.58, 0.58, 0.58, 0.58], "states_at_the_Fermi_level_per_eV_and_cation": [0.065, 0.0042, 0.00055, 7.5e-05, 6.5e-05, 0.00036, 0.0021, 0.017], "cations'_mean_Bader_charge_e": [1.68, 1.69, 1.7, 1.7, 1.7, 1.69, 1.69, 1.66]}, "r²SCAN+rVV10_interfaces": {"bottom": {"outermost_cations_to_the_electrode's_first_plane_A": 1.88, "that_plane's_buckling_A": 0.04, "outermost_non-metals'_heights_beyond_those_cations_A": {"N": [0.43, 0.48, 0.49]}, "contacts_from_the_film_to_the_electrode": [{"pair": "N–C", "per_nm2": 10.6, "shortest_and_mean_A": [1.43, 1.43]}, {"pair": "Sc–C", "per_nm2": 10.6, "shortest_and_mean_A": [2.36, 2.37]}, {"pair": "Sc–Ta", "per_nm2": 10.6, "shortest_and_mean_A": [3.27, 3.28]}], "Bader_charge_of_the_electrode's_nearer_half_e_per_nm2": 2.02, "outermost_non-metals'_mean_Bader_charges_e": {"N": -1.47}, "search": "PET-MAD relaxed 192 structures, and DFT tried 2. In J/m² over the chosen one they had 0.00, 0.09 in r²SCAN+rVV10, roughly, and 0.00, 0.13 on PET-MAD."}, "top": {"outermost_cations_to_the_electrode's_first_plane_A": 2.1, "that_plane's_buckling_A": 0.04, "outermost_non-metals'_heights_beyond_those_cations_A": {"N": [-0.61, -0.61, -0.6]}, "contacts_from_the_film_to_the_electrode": [{"pair": "Ga–C", "per_nm2": 7.0, "shortest_and_mean_A": [2.04, 2.04]}, {"pair": "Sc–C", "per_nm2": 3.5, "shortest_and_mean_A": [2.22, 2.22]}, {"pair": "Sc–Ta", "per_nm2": 10.6, "shortest_and_mean_A": [3.63, 3.64]}], "Bader_charge_of_the_electrode's_nearer_half_e_per_nm2": -4.23, "outermost_non-metals'_mean_Bader_charges_e": {"N": -1.67}, "search": "Of 192 structures relaxed on PET-MAD, no other was distinct and low enough to try in DFT."}}, "r²SCAN+rVV10_structure": {"formula": "N24Sc8Ga16C12Ta9", "cell_A": [[5.725, 0.0, 0.0], [-2.862, 4.958, 0.0], [2.88, -1.642, 29.457]], "atoms_x_y_z_A": "C 2.86 4.95 -4.36; C 0.00 3.29 -4.36; C 2.86 1.63 -4.32; Ta 3.79 3.29 -3.15; Ta 0.93 4.95 -3.14; Ta 0.93 1.64 -3.13; C 4.76 1.63 -1.89; C 1.92 3.29 -1.89; C -0.97 4.95 -1.85; N 1.78 3.51 -0.49; N -0.70 1.63 -0.48; Sc 2.87 1.66 -0.47; N -1.08 4.74 -0.43; Ga 0.01 3.27 0.21; Ga 2.84 4.95 0.26; N 2.92 1.74 1.88; N 0.06 3.22 2.10; N 5.64 0.00 2.18; Sc 1.98 0.06 2.64; Ga 4.70 1.69 2.65; Ga 1.93 3.22 2.65; N 4.69 1.74 4.60; N 1.84 3.19 4.60; N 1.99 0.00 4.75; Sc 2.80 4.95 5.20; Ga 0.00 3.26 5.24; Ga 2.86 1.69 5.28; N 0.08 3.19 7.19; N 2.94 1.75 7.21; N 2.77 4.95 7.31; Sc -0.90 4.95 7.78; Ga -0.95 1.68 7.84; Ga 1.90 3.27 7.85; N 4.71 1.74 9.79; N 1.85 3.20 9.79; N -0.87 4.95 9.90; Sc 2.82 4.95 10.40; Ga 2.87 1.67 10.42; Ga 0.01 3.27 10.43; N 2.95 1.74 12.36; N 0.08 3.20 12.37; N 2.80 4.95 12.53; Sc -0.87 4.95 12.99; Ga -0.95 1.68 13.02; Ga 1.91 3.25 13.02; N 4.70 1.76 14.96; N 1.84 3.17 14.96; N -0.84 4.95 15.11; Sc 2.81 4.95 15.50; Ga 0.02 3.25 15.63; Ga 2.88 1.68 15.63; N 2.76 4.95 17.58; N 0.08 3.18 17.58; N 2.95 1.75 17.58; Sc -0.93 4.95 18.10; Ga -0.93 1.64 18.23; Ga 1.93 3.30 18.23; C 1.93 3.29 20.28; C -0.93 1.65 20.28; C -0.93 4.95 20.32; Ta -2.84 4.95 21.19; Ta 0.03 3.29 21.21; Ta 2.89 1.64 21.21; C 0.97 1.65 22.63; C -1.89 3.30 22.63; C 0.98 4.95 22.63; Ta -0.93 4.95 23.85; Ta -0.91 1.63 23.86; Ta 1.95 3.32 23.86"}}, "run_times": ["r²SCAN+rVV10 relaxation of the film's bulk crystal in VASP (12 atoms): 2,626 s on 32 vCPUs (AMD EPYC).", "r²SCAN+rVV10, PBEsol, LDA, RPBE, TASK band edges of the film's bulk crystal in VASP (12 atoms): 239 s on 32 vCPUs (AMD EPYC).", "HSE06 band edges of the film's bulk crystal in VASP (12 atoms): 3,749 s on 32 vCPUs (AMD EPYC).", "r²SCAN+rVV10 Berry phases and PBEsol optical permittivity of the film's bulk crystal in VASP (12 atoms): 886 s on 32 vCPUs (AMD EPYC).", "r²SCAN+rVV10 relaxation of an electrode's bulk crystal in VASP (8 atoms): 668 s on 16 vCPUs (AMD EPYC).", "search for an interface's structure with the learned potential PET-MAD, 2 runs (45 atoms): 205 to 209 s each on 32 vCPUs (Intel Xeon).", "first relaxation of a capacitor with the learned potential PET-MAD, 3 runs (57 to 69 atoms): 12 to 16 s each on 8 vCPUs (AMD EPYC, Intel Xeon).", "r²SCAN+rVV10 relaxation of a capacitor in VASP, with steps from PET-MAD, 3 runs (57 to 69 atoms): 988 to 1,669 s each on 32 vCPUs (AMD EPYC).", "r²SCAN+rVV10 single point of a capacitor in VASP, with Bader charges by critic2 (69 atoms): 567 s on 32 vCPUs (AMD EPYC).", "PBEsol, LDA, RPBE single points of a capacitor in VASP (69 atoms): 553 s on 32 vCPUs (AMD EPYC).", "PBEsol single point of a capacitor in VASP (69 atoms): 530 s on 32 vCPUs (Intel Xeon).", "r²SCAN+rVV10 single point of a capacitor with spin in VASP (69 atoms): 1,143 s on 32 vCPUs (Intel Xeon).", "r²SCAN+rVV10 band edges and Berry phase of a crystal that repeats the film's middle in VASP (12 atoms): 98 s on 32 vCPUs (AMD EPYC)."]}